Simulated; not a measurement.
{"formula": "AuSn", "space_group": "Pnma", "property": "electric field gradients and quadrupole couplings", "method": {"name": "r²SCAN", "program": "dft", "known_error": "These runs use's own PAW data, which differ from the ground state's."}, "notes": ["The gradients are for atoms at rest. Vzz is the tensor's principal value of largest size. A coupling is the size of eQVzz/h, for the isotope's tabulated quadrupole moment Q (Stone, IAEA, INDC(NDS)-0833, 2021).", "Spin–orbit coupling is left out, which can move the gradients at and beside Au and Sn. In our tests it moved some heavy elements' by next to nothing, and Bi's in Bi₂Se₃ by over half."], "caution": "Some of these results are doubtful; see the notes after them.", "structure": {"cell": {"a": 8.609, "b": 3.639, "c": 5.614}, "sites": [["Au", "4c", 0.0908, 0.25, 0.1654], ["Sn", "4c", 0.1516, 0.25, 0.6585]], "relaxed_in": "r²SCAN", "starting_structure": "a calculated one from the Alexandria database"}, "values": {"sites": {"Au": {"Vzz_1e21_V_per_m2": 9.51, "asymmetry": 0.37, "Vzz_axis": "along b", "isotope": "197Au", "quadrupole_coupling_size_MHz": 126, "highest_NQR_line_MHz": 64.3}, "Sn": {"Vzz_1e21_V_per_m2": -6.96, "asymmetry": 0.78}}}, "ground_state": {"method": "r²SCAN", "program": "dft", "energy_above_hull_meV_per_atom": 32, "magnetic_order": "none"}, "notes_on_the_results": {"notes": ["By Löwdin's projections in the DFT code, Au's d orbitals hold 9.64 electrons, and dxy + dx²−y² − (dxz + dyz)/2 − dz² is −0.03, with z along the axis of Vzz. These counts move charge from anions to cations, so they compare only between sites with like neighbours, and to about 0.03 electron. A positive imbalance makes Vzz more positive, but uneven p orbitals, which aren't counted, often outweigh it.", "The gradient at Au is less sure than the known error says. Those of linear gold(I) were 11 to 38% too small, and those of square-planar gold(III) up to 1.9 mm/s off, most of all where the measured one is near zero.", "At Sn, a coarser mesh of k-points may change the gradient by up to a quarter, or by 0.04 × 10²¹ V/m² where it is small.", "The remaining notes are on the crystal's structure and ground state.", "The crystal lies 32 meV per atom above another structure of this formula, a measured one (COD 1510301) in space group P6_3/mmc."]}, "run_times": {"this_property": ["r²SCAN single point with electric field gradients (8 atoms, 2,240 k-points): 95 s on 4 vCPUs (Intel Xeon).", "r²SCAN single point with electric field gradients on a coarser k-mesh as a check (8 atoms, 1,040 k-points): 69 s on 4 vCPUs (Intel Xeon).", "r²SCAN single point (8 atoms, 480 k-points): 25 s on 4 vCPUs (AMD EPYC).", "Together these used 13 vCPU-minutes."]}}